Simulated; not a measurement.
{"title": "NH₃(g) + CH₃* → NH₂* + CH₄(g), at a surface Sc atom next to N on GaN(10-10)", "sort": "exchange with a surface group", "process": "epitaxy on GaN from the vapour, or its doping, pretreatment or contamination", "equation": "NH₃(g) + CH₃* → NH₂* + CH₄(g)", "surface": "GaN(10-10): the unreconstructed m-plane. It is clean but for the reacting site. The site is two bonded surface atoms (Sc and N), of which the first bears CH₃ and the second H. The step takes place at the first of those two atoms. In the equation, * marks a group on the surface.", "molecules": ["ammonia"], "series": [{"series": "exchange with a surface group, as the site's atoms change (reaction: NH₃(g) + CH₃* → NH₂* + CH₄(g); crystal: GaN; face: (10-10); cover of the other sites: none; other atom's group: H)", "what_changes": "the site's atoms", "here": "at a surface Sc atom next to N"}], "method": {"slab": "The slab has 6 atomic layers, and was built at the bulk's r²SCAN+rVV10 lattice constants. Its lowest two layers are held, as is the underside's ending of H. The top's reconstruction and cover were chosen, and weren't tested against others. For this record DFT relaxed all but the 48 held atoms of the slab's 117 (Ga₄₇ScCH₂₀N₄₈), in a periodic cell of 12.71 by 10.35 Å at 90° (1.32 nm²) that is 25 Å high.", "dft": "Plane-wave PAW DFT in our DFT code, with a cutoff of 510 eV (around which the plane waves fade out), a 2×2 mesh of k-points shifted from Γ by 0.5 and 0.5 of a step, Gaussian smearing of 0.02 eV and a dipole correction. Each gas is one molecule in a box, at the same cutoff. Structures were converged on r²SCAN+rVV10's own forces, to 0.03 eV/Å unless a doubt says otherwise, by our optimiser, in which a learned potential only chooses the next point. Each energy is then a single point with a search for lower electronic states, magnetic ones included. The values in HSE06-D3(BJ), rev-vdW-DF2, RPBE and ωB97M-V are such single points on r²SCAN+rVV10's structures, and not those methods' own minima or saddles. RPBE has no dispersion term, so can put a state that dispersion binds, as it does a large adsorbed molecule, far too high.", "search": "Paths were searched with the potential PET-MAD (PET-MAD-S 1.6, learned from r²SCAN without spin), with D3(BJ) added. From 1 choice of reacting atoms it relaxed 112 poses with the bonds half made, tried to climb from 16 of them to saddles, and drove the bonds from 10 other starts, and found 19 paths, repeats included. One of the lowest paths was then tried in DFT. Each saddle has a negative curvature in DFT, and was followed down on both sides. A lower path, or another reaction altogether, may exist. Any barrier between the gas and the path's start wasn't searched for in DFT.", "zero_point_terms": "They are harmonic, from the vibrations of 13 atoms at and around the reacting bonds, with all the others held. Each is for r²SCAN+rVV10's own states, and needn't suit a method whose value is between others.", "warnings": "The optimiser's points go through the program's interface for dynamics, which can warn of a trajectory's energy whenever the search jumps to an unrelated structure. A real change of electronic state at a given structure shows against its single point, and is then listed as a doubt."}, "known_errors": ["This sort of step hasn't been checked against measurements. Where 17 of our saddles' energies from the gas were set against experiments, mostly for small molecules on silicon and metals, r²SCAN+rVV10 was off by 0.38 eV on average (70% of their mean size), and too low in 16. On the same structures the error was 0.30 eV (55%) in rev-vdW-DF2, 0.28 eV (51%) in RPBE.", "In 94 random steps of this kind, a second search with two to four times the tries found a path more than 0.1 eV lower, or one with no barrier, in 6, where barriers averaged 1.0 eV. Six slower ones hadn't ended, and neither search can find a mechanism that wasn't among its routes.", "On our structures, mostly of non-metals, VASP's single points repeated 133 of r²SCAN+rVV10's barriers to 0.008 eV on average (1% of their mean size), and 159 reaction energies to 0.012 eV (1%). A finer k-mesh moved such values by under 0.01 eV on average (under 1%), and by 0.17 eV at most.", "Energies are electronic ones, extrapolated to no smearing, with no zero-point, thermal or entropy terms and no spin–orbit coupling. They hold for this slab and coverage, and the slab's size wasn't varied for this case."], "reacting_bonds": {"site_and_mechanism": "the molecule's H atom bonds to the surface group's C atom, and the rest of the molecule stays on the surface", "bonds_to_form": ["H119–C114"], "bonds_to_break": ["N118–H119", "Sc2–C114"], "pairs_that_the_search_drew_together": ["N118–Sc2"]}, "outcome": "One saddle was found on the path.", "values": [{"quantity": "barrier", "definition": "The energy of the saddle less that of the adsorbed complex. The path itself starts 0.04 eV above the latter, and no barrier between those two was calculated.", "eV": {"r²SCAN+rVV10": 0.43, "HSE06-D3(BJ)": 0.54, "rev-vdW-DF2": 0.39, "RPBE": 0.43, "ωB97M-V": 0.66}, "agreement": "The slab's 4 methods with dispersion span 0.27 eV, or 63% of r²SCAN+rVV10's value.", "zero_point_term_to_add_eV": {"r²SCAN+rVV10": -0.11}}, {"quantity": "saddle's energy from the gas", "definition": "The energy of the saddle less that of the reactants apart. It's negative where the saddle lies below the gas's level.", "eV": {"r²SCAN+rVV10": -1.32, "HSE06-D3(BJ)": -1.19, "rev-vdW-DF2": -1.21, "RPBE": -0.64, "ωB97M-V": -1.06}, "agreement": "The slab's 4 methods with dispersion agree on the sign, and span 0.26 eV, or 20% of r²SCAN+rVV10's value. RPBE, without dispersion, has the same sign as r²SCAN+rVV10.", "zero_point_term_to_add_eV": {"r²SCAN+rVV10": 0.03}}, {"quantity": "reverse barrier", "definition": "The energy of the saddle less that of the path's end.", "eV": {"r²SCAN+rVV10": 1.06, "HSE06-D3(BJ)": 1.04, "rev-vdW-DF2": 1.04, "RPBE": 1.1, "ωB97M-V": 1.27}, "agreement": "The slab's 4 methods with dispersion span 0.23 eV, or 22% of r²SCAN+rVV10's value.", "zero_point_term_to_add_eV": {"r²SCAN+rVV10": -0.12}}, {"quantity": "adsorption energy", "definition": "The energy of the adsorbed complex less that of the reactants apart. It's negative where the gas binds, before it reacts. Only places near the reacting sites were searched.", "eV": {"r²SCAN+rVV10": -1.75, "HSE06-D3(BJ)": -1.73, "rev-vdW-DF2": -1.59, "RPBE": -1.07, "ωB97M-V": -1.72}, "agreement": "The slab's 4 methods with dispersion agree on the sign, and span 0.16 eV, or 9% of r²SCAN+rVV10's value. RPBE, without dispersion, has the same sign as r²SCAN+rVV10.", "zero_point_term_to_add_eV": {"r²SCAN+rVV10": 0.14}}, {"quantity": "reaction energy", "definition": "The energy of the products apart less that of the reactants apart. It's negative where the step releases energy. The surface after was relaxed from this path's end, and may not be in its lowest form.", "eV": {"r²SCAN+rVV10": -2.01, "HSE06-D3(BJ)": -1.86, "rev-vdW-DF2": -1.97, "RPBE": -1.81, "ωB97M-V": -1.94}, "agreement": "The slab's 4 methods with dispersion agree on the sign, and span 0.15 eV, or 7% of r²SCAN+rVV10's value. RPBE, without dispersion, has the same sign as r²SCAN+rVV10.", "zero_point_term_to_add_eV": {"r²SCAN+rVV10": 0.1}}, {"quantity": "reaction energy before anything leaves", "definition": "The energy of the path's end less that of the reactants apart.", "eV": {"r²SCAN+rVV10": -2.38, "HSE06-D3(BJ)": -2.23, "rev-vdW-DF2": -2.24, "RPBE": -1.74, "ωB97M-V": -2.33}, "agreement": "The slab's 4 methods with dispersion agree on the sign, and span 0.15 eV, or 6% of r²SCAN+rVV10's value. RPBE, without dispersion, has the same sign as r²SCAN+rVV10.", "zero_point_term_to_add_eV": {"r²SCAN+rVV10": 0.14}}, {"quantity": "desorption energy of what leaves", "definition": "The energy of the products apart less that of the path's end. It includes the surface's relaxation afterwards, and no barrier to it was searched for.", "eV": {"r²SCAN+rVV10": 0.37, "HSE06-D3(BJ)": 0.37, "rev-vdW-DF2": 0.27, "RPBE": -0.07, "ωB97M-V": 0.39}, "agreement": "The slab's 4 methods with dispersion agree on the sign, and span 0.12 eV, or 32% of r²SCAN+rVV10's value. RPBE, without dispersion, has the opposite sign to r²SCAN+rVV10.", "zero_point_term_to_add_eV": {"r²SCAN+rVV10": -0.04}}], "rate_constants": {"about": "log₁₀ of rates in s⁻¹ over one saddle at one site, by harmonic transition-state theory. Each takes its method's energies, and r²SCAN+rVV10's quantum vibrations of the atoms that the zero-point terms cover, with those under 50 cm⁻¹ raised to that. The spread is that of the methods with dispersion. It isn't the whole error, since tunnelling, other paths, anharmonic motion and the other atoms' entropy are left out. None is given where a barrier is too low for the theory, or from a molecule that the method binds by under 3kT. They haven't been checked against measurements, and aren't rates of growth or etching.", "tables": [{"of": "From the adsorbed complex over the saddle. The molecule can desorb instead, so this doesn't rank gases by how readily they react.", "rates": [{"celsius": 700, "log10_per_second": {"r²SCAN+rVV10": 10.9, "HSE06-D3(BJ)": 10.3, "rev-vdW-DF2": 11.2, "RPBE": 11.0, "ωB97M-V": 9.7}, "spread_in_decades": 1.5}, {"celsius": 900, "log10_per_second": {"r²SCAN+rVV10": 11.2, "HSE06-D3(BJ)": 10.7, "rev-vdW-DF2": 11.4, "RPBE": 11.3, "ωB97M-V": 10.2}, "spread_in_decades": 1.2}, {"celsius": 1100, "log10_per_second": {"r²SCAN+rVV10": 11.4, "HSE06-D3(BJ)": 11.0, "rev-vdW-DF2": 11.6, "RPBE": 11.5, "ωB97M-V": 10.6}, "spread_in_decades": 1.0}]}, {"of": "Backwards from the path's end over the saddle. The molecule can desorb instead, so this doesn't rank gases by how readily they react.", "rates": [{"celsius": 700, "log10_per_second": {"r²SCAN+rVV10": 7.0, "HSE06-D3(BJ)": 7.1, "rev-vdW-DF2": null, "RPBE": null, "ωB97M-V": 5.9}}, {"celsius": 900, "log10_per_second": {"r²SCAN+rVV10": 7.8, "HSE06-D3(BJ)": 7.9, "rev-vdW-DF2": null, "RPBE": null, "ωB97M-V": 7.0}}]}]}, "states": {"about": "All of these are r²SCAN+rVV10's, unless a key names another method. An atom's number is its place in the cell, and a bonded neighbour is any atom within about 1.3 times the sum of the covalent radii, which at a saddle can be a mere contact. Energies count from the surface before the step, with any arriving gas far away. An imaginary wavenumber is from DFT's curvature along a direction that the optimiser's model gave, so its size is a lower limit. Stiff vibrations are the harmonic ones above 1300 cm⁻¹, of the atoms around the reacting bonds alone. A slab's gap and edges are those of the whole thin slab at its k-points, surface states and underside included, so they aren't the material's own. Those points omit Γ, so they can overstate even the slab's gap, and serve only to compare states. Where a molecule has no bound empty level, its LUMO is a state of its box. The dipole is the whole cell's, and is positive where its positive end is on top.", "in_order": [{"state": "the surface before the step", "is": "a minimum", "lengths_Å": {"Sc2–C114": 2.2}, "stiff_vibrations_per_cm": [1420, 1422, 2965, 3032, 3060, 3412], "bonded_neighbours_Å": {"Sc2": "N22 2.10, N23 2.10, N6 2.16, C114 2.20", "C114": "H115 1.10, H117 1.10, H116 1.10, Sc2 2.20"}, "bader_charges_e": {"Sc2": 1.94, "C114": -0.55}, "gap_eV": {"r²SCAN+rVV10": 2.33, "HSE06-D3(BJ)": 3.28}, "band_edges_from_the_vacuum_eV": {"r²SCAN+rVV10": {"highest_filled": -5.7, "lowest_empty": -3.37}, "HSE06-D3(BJ)": {"highest_filled": -6.26, "lowest_empty": -2.98}}, "dipole_e_Å": 0.02}, {"state": "the arriving gas", "is": "a molecule of NH₃", "lengths_Å": {"N118–H119": 1.01}, "stiff_vibrations_per_cm": [1670, 1671, 3473, 3592, 3595], "bonded_neighbours_Å": {"N118": "H119 1.01, H120 1.01, H121 1.01", "H119": "N118 1.01"}, "bader_charges_e": {"N118": -1.05, "H119": 0.35}, "homo_lumo_gap_eV": {"r²SCAN+rVV10": 6.23, "HSE06-D3(BJ)": 6.76}}, {"state": "the adsorbed complex", "is": "a minimum off the path, the lowest that was found with the gas whole, which may lie at another site", "energy_eV": -1.75, "lengths_Å": {"N118–H119": 1.02, "N118–Ga1": 2.04, "H120–N13": 1.96}, "bonded_neighbours_Å": {"Ga1": "N5 1.86, N22 1.93, N21 1.94, N118 2.04", "N13": "Ga9 1.82, Ga18 1.91, Ga17 1.91", "N118": "H121 1.01, H119 1.02, H120 1.04, Ga1 2.04", "H119": "N118 1.02", "H120": "N118 1.04"}, "bader_charges_e": {"Ga1": 1.66, "N13": -1.6, "N118": -1.21, "H119": 0.43, "H120": 0.47, "sum over the atoms from the gas": 0.1}, "gap_eV": {"r²SCAN+rVV10": 2.61, "HSE06-D3(BJ)": 3.45}, "dipole_e_Å": 0.47, "other_bonds_since_the_reactants": "Ga1–N118 formed"}, {"state": "the path's start", "is": "a minimum", "energy_eV": -1.71, "lengths_Å": {"H119–C114": 2.39, "N118–H119": 1.02, "Sc2–C114": 2.23, "N118–Sc2": 3.52}, "other_bonds_since_the_reactants": "Ga1–N118 formed"}, {"state": "the saddle", "is": "a saddle", "energy_eV": -1.32, "lengths_Å": {"H119–C114": 1.46, "N118–H119": 1.32, "Sc2–C114": 2.31, "N118–Sc2": 3.09}, "angles_deg": {"N118–H119–C114": 174, "Sc2–C114–H119": 72}, "imaginary_wavenumber_per_cm": 1225, "bonded_neighbours_Å": {"Sc2": "N22 2.03, N23 2.09, N6 2.17, C114 2.31", "C114": "H115 1.09, H117 1.10, H116 1.10, Sc2 2.31", "N118": "H121 1.02, H120 1.02, H119 1.32, Ga1 1.97", "H119": "N118 1.32"}, "bader_charges_e": {"Sc2": 1.95, "C114": -0.48, "N118": -1.25, "H119": 0.38}, "gap_eV": {"r²SCAN+rVV10": 2.47, "HSE06-D3(BJ)": 3.3}, "dipole_e_Å": 0.62, "other_bonds_since_the_reactants": "Ga1–N118 formed"}, {"state": "the path's end", "is": "a minimum", "energy_eV": -2.38, "lengths_Å": {"H119–C114": 1.09, "N118–H119": 2.7, "Sc2–C114": 2.83, "N118–Sc2": 2.37}, "bonded_neighbours_Å": {"Sc2": "N22 2.00, N23 2.14, N6 2.19, N118 2.37", "C114": "H115 1.09, H116 1.09, H117 1.09, H119 1.09", "N118": "H121 1.01, H120 1.02, Ga1 1.97, Sc2 2.37", "H119": "C114 1.09"}, "bader_charges_e": {"Sc2": 1.98, "C114": -0.09, "N118": -1.34, "H119": 0.0}, "gap_eV": {"r²SCAN+rVV10": 2.42, "HSE06-D3(BJ)": 3.25}, "dipole_e_Å": 0.8, "other_bonds_since_the_reactants": "Ga1–N118 formed"}, {"state": "the surface after the step", "is": "a minimum", "lengths_Å": {"N118–Sc2": 2.34}, "stiff_vibrations_per_cm": [1552, 3402, 3430, 3542], "bonded_neighbours_Å": {"Sc2": "N22 1.98, N23 2.14, N6 2.19, N118 2.34, N14 2.77", "N118": "H121 1.01, H120 1.02, Ga1 1.98, Sc2 2.34"}, "bader_charges_e": {"Sc2": 1.97, "N118": -1.35}, "gap_eV": {"r²SCAN+rVV10": 2.42, "HSE06-D3(BJ)": 3.24}, "band_edges_from_the_vacuum_eV": {"r²SCAN+rVV10": {"highest_filled": -5.03, "lowest_empty": -2.61}, "HSE06-D3(BJ)": {"highest_filled": -5.45, "lowest_empty": -2.22}}, "dipole_e_Å": 0.64, "other_bonds_since_the_reactants": "Ga1–N118 formed"}, {"state": "the leaving gas", "is": "a molecule of CH₄", "lengths_Å": {"H119–C114": 1.09}, "bonded_neighbours_Å": {"C114": "H119 1.09, H115 1.09, H116 1.09, H117 1.09", "H119": "C114 1.09"}, "bader_charges_e": {"C114": 0.02, "H119": -0.01}, "homo_lumo_gap_eV": {"r²SCAN+rVV10": 9.74, "HSE06-D3(BJ)": 10.18}}]}, "structures": {"about": "Positions in Å of the reacting groups and the atoms that hold them, with the vacuum along +z. The slab is periodic in its plane, so two bonded atoms may be printed a cell apart. The minima and saddles are r²SCAN+rVV10's.", "the path's start": "Ga1 1.56 2.67 13.85; Sc2 4.75 2.36 14.19; N6 4.76 4.49 13.91; N22 3.12 1.92 12.99; N23 6.41 1.91 12.99; C114 4.87 2.08 16.40; H115 4.16 1.85 17.20; H116 5.59 1.24 16.41; H117 5.43 2.96 16.76; N118 1.62 1.68 15.63; H119 2.52 1.83 16.09; H120 1.56 0.68 15.35; H121 0.87 1.91 16.28", "the saddle": "Ga1 1.60 2.67 13.91; Sc2 4.70 2.30 14.17; N6 4.75 4.45 13.92; N22 3.13 1.92 12.94; N23 6.38 1.92 13.00; C114 4.68 1.98 16.46; H115 4.36 1.73 17.47; H116 5.40 1.19 16.19; H117 5.24 2.93 16.55; N118 2.02 1.87 15.65; H119 3.30 1.95 15.97; H120 1.80 0.87 15.60; H121 1.50 2.28 16.43", "the path's end": "Ga1 1.66 2.67 13.93; Sc2 4.60 2.24 14.19; N6 4.74 4.41 13.94; N22 3.15 1.91 12.86; N23 6.35 1.92 13.01; C114 6.16 1.90 16.53; H115 6.62 1.80 17.51; H116 6.52 1.07 15.90; H117 6.46 2.87 16.12; N118 2.64 2.05 15.52; H119 5.08 1.84 16.67; H120 2.42 1.07 15.70; H121 2.43 2.57 16.36"}, "run_times": ["relaxations with the learned potential PET-MAD and D3(BJ) (117 atoms): 24 s on 8 vCPUs (Intel Xeon).", "search for the step's paths with the learned potential PET-MAD and D3(BJ) (121 atoms): 3,866 s on 16 vCPUs (AMD EPYC).", "r²SCAN+rVV10 relaxation in our DFT code, with the learned potential PET-MAD choosing the steps, 3 runs (116 to 121 atoms): 61 to 81 s each on 16 vCPUs (AMD EPYC).", "r²SCAN+rVV10 single point in our DFT code, with a search for lower electronic states, 6 runs (116 to 121 atoms): 145 to 469 s each on 16 vCPUs (AMD EPYC, AMD EPYC 9755, Intel Xeon).", "r²SCAN+rVV10 relaxation of a molecule in our DFT code, with the learned potential PET-MAD choosing the steps, 2 runs (4 to 5 atoms): 12 to 43 s each on 8 vCPUs (AMD EPYC, Intel Xeon).", "r²SCAN+rVV10 single point of a molecule in our DFT code, with a search for lower electronic states, 2 runs (4 to 5 atoms): 13 to 43 s each on 8 vCPUs (AMD EPYC, Intel Xeon).", "r²SCAN+rVV10 search for saddles and their ends in our DFT code, with the learned potential PET-MAD choosing the steps (121 atoms): 536 s on 16 vCPUs (AMD EPYC).", "rev-vdW-DF2 single point of a molecule in our DFT code, with a search for lower electronic states, 2 runs (4 to 5 atoms): 10 to 29 s each on 8 vCPUs (AMD EPYC, Intel Xeon).", "RPBE single point of a molecule in our DFT code, with a search for lower electronic states, 2 runs (4 to 5 atoms): 6 to 17 s each on 8 vCPUs (AMD EPYC, Intel Xeon).", "HSE06-D3(BJ) single point of a molecule in our DFT code, with a search for lower electronic states, 2 runs (4 to 5 atoms): 11 to 17 s each on 8 vCPUs (AMD EPYC, Intel Xeon).", "ωB97M-V single point of a molecule in our DFT code, with a search for lower electronic states, 2 runs (4 to 5 atoms): 32 to 74 s each on 8 vCPUs (AMD EPYC, Intel Xeon).", "rev-vdW-DF2 single point in our DFT code, with a search for lower electronic states (117 atoms): 89 s on 16 vCPUs (AMD EPYC).", "RPBE single point in our DFT code, with a search for lower electronic states (117 atoms): 73 s on 16 vCPUs (AMD EPYC).", "HSE06-D3(BJ) single point in our DFT code, with a search for lower electronic states (117 atoms): 26 s on one H200.", "ωB97M-V single point in our DFT code, with a search for lower electronic states (117 atoms): 67 s on one H200.", "rev-vdW-DF2 single points on 4 structures in our DFT code, with a search for lower electronic states (121 atoms): 512 s on 16 vCPUs (Intel Xeon).", "RPBE single points on 4 structures in our DFT code, with a search for lower electronic states (121 atoms): 400 s on 16 vCPUs (AMD EPYC).", "HSE06-D3(BJ) single points on 4 structures in our DFT code, with a search for lower electronic states (121 atoms): 117 s on one H100.", "ωB97M-V single points on 4 structures in our DFT code, with a search for lower electronic states (121 atoms): 245 s on one H100.", "r²SCAN+rVV10 force constants by finite differences in our DFT code, 5 runs (116 to 121 atoms): 742 to 3,968 s each on 16 vCPUs (AMD EPYC, Intel Xeon).", "r²SCAN+rVV10 force constants by finite differences in our DFT code, 2 runs (4 to 5 atoms): 40 to 72 s each on 8 vCPUs (AMD EPYC, Intel Xeon)."]}